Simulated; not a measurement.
{"formula": "Y3ScAg2", "space_group": "P4/mmm", "property": "magnetic ground state among collinear orders", "method": {"name": "r²SCAN", "program": "dft", "known_error": "On metals with no moment on V to Ni or in an f shell in our tests, it told rightly whether a magnet has a net moment or is an antiferromagnet in 4 of 7, gave moments to 7 of 18 that have no magnetic order, and made weak magnets' moments several times too large. Its competing phases and elements may have used any of our builds. Put on one zero, their energies agreed within 0.13 meV per atom in nine of ten, but about one magnetic run in fifty ended in another state."}, "notes": ["The moments are spins alone, and a site's is that within a sphere whose radius is about 0.4 of its atom's shortest bond.", "A label such as Y2 counts that element's sites, in the structure's order.", "r²SCAN can give a metal moments that are too large, or that the real one lacks, and can choose the wrong order."], "caution": "Some of these results are doubtful; see the notes after them.", "structure": {"cell": {"a": 3.59, "c": 12.049}, "sites": [["Y", "1a", 0, 0, 0], ["Y", "2g", 0, 0, 0.3041], ["Sc", "1d", 0.5, 0.5, 0.5], ["Ag", "2h", 0.5, 0.5, 0.1554]], "relaxed_in": "r²SCAN", "starting_structure": "a calculated one from the Alexandria database"}, "values": {"magnetic_order": "antiferromagnetic", "kind_of_order_is_decided_in_this_method": true, "net_moment_μB_per_formula_unit": 0.0, "site_moments_μB": {"Y2": [0.2, -0.2], "Sc": [0.75, -0.75]}, "list_of_orders": [{"order": "the ground state's order (spins opposed in none of the Sc–Sc pairs at 3.59 Å and all at 12.05 Å)", "energy_meV_per_magnetic_atom": -26}, {"order": "parallel spins", "energy_meV_per_magnetic_atom": 0}, {"order": "spins opposed in half of the Sc–Sc pairs at 3.59 Å and all at 12.05 Å (0.3 μB on Sc)", "energy_meV_per_magnetic_atom": 64}, {"order": "spins opposed in half of the Sc–Sc pairs at 3.59 Å and none at 12.05 Å (0.3 μB on Sc)", "energy_meV_per_magnetic_atom": 67}]}, "ground_state": {"method": "r²SCAN", "program": "dft", "energy_above_hull_meV_per_atom": 35}, "notes_on_the_results": {"notes": ["By their coarse meshes of k-points, the list's energies can be several meV off.", "Spins are parallel out to 11.35 Å, and opposed in all of the Sc–Sc pairs at 12.05 Å and in all at 12.57 Å. The spins form alternating (001) layers, 12.0 Å apart.", "This is the lowest state found from seven collinear starts. The list's distances and energies, per Sc, are from rougher runs with fewer k-points, on the structure relaxed from parallel spins. With the full k-points, and relaxed only where that promised a gain, this state lies 25 meV per Sc below parallel spins. Relaxing this order promised next to no gain, so its structure is the one to which the parallel start relaxed. The list leaves out the state without moments, which lies at +70."]}}